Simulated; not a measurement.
{"formula": "MnPuI6", "space_group": "P-31m", "property": "refractive index and optical absorption", "method": {"name": "r²SCAN+U+rVV10 by independent particles, moved to HSE06's gap, without excitons, local fields, phonons or spin–orbit coupling", "program": "dft", "known_error": "We have no test on magnets, and in our tests on 54 other crystals with direct gaps over 1.2 eV, it missed the refractive index measured below the gap by 3% on average."}, "notes": ["Spin–orbit coupling, which is left out, splits a partly filled f shell, and may change the gap and this spectrum markedly.", "HSE06 can hold up moments and open a false gap in a compound that is really a metal, as many with one d electron or a mixed valence are.", "The onsets share the error of HSE06's gap. We have no test on such magnets, and in our tests on four magnetic dioxides of actinides HSE06 missed the measured gap by 0.3 eV on average.", "The remaining notes are on the crystal's structure and ground state.", "A partly filled 5f shell has several states in r²SCAN, and a calculation can end in one that is up to 0.1 eV per atom above the lowest, with another gap and another ranking of the magnetic orders.", "r²SCAN puts the filled 5f levels of plutonium too high and the empty ones too low, so the real gap may be much wider than r²SCAN's, as it was by 1.5 to 2 eV in our tests of three dioxides.", "r²SCAN+U+rVV10 can choose the wrong magnetic order, or give one to a crystal that really has none."], "caution": "Some of these results are doubtful; see the notes after them.", "values": {"refractive_index_at_long_wavelengths": 2.38, "electronic_permittivity": 5.66, "refractive_index_at_589_nm": 2.23, "refractive_index_at_589_nm_by_polarisation": {"across c": 2.3, "along c": 2.07}, "birefringence_at_long_wavelengths": 0.258, "birefringence_at_589_nm": 0.261, "abbe_number": null, "onset_of_direct_absorption_at_1_per_μm_eV": 1.25, "onset_above_band_gap_eV": 0.15, "onset_of_direct_absorption_at_10_per_μm_eV": 1.43, "direct_absorption_at_589_nm_per_μm": 8.4, "efficiency_of_an_ideal_solar_cell_0.5_μm_thick_by_direct_absorption_percent": 28.4}, "structure": {"cell": {"a": 7.2, "c": 7.199}, "sites": [["Mn", "1a", 0, 0, 0], ["Pu", "1b", 0, 0, 0.5], ["I", "6k", 0.325, 0, 0.2398]], "relaxed_in": "r²SCAN+U+rVV10 (U = 1.7 eV on Mn)", "starting_structure": "a calculated one from the Alexandria database"}, "ground_state": {"method": "r²SCAN+U+rVV10", "program": "dft", "energy_above_hull_meV_per_atom": 40, "magnetic_order": "antiferromagnetic", "kind_of_order_is_decided_in_this_method": false}, "notes_on_the_results": {"notes": ["Every transition is moved up by 0.64 eV, which makes the least direct gap 1.12 eV, as in HSE06. The band gap in HSE06 is 1.10 eV, and without phonons nothing is absorbed between the two.", "The transition across r²SCAN+U+rVV10's least direct gap is forbidden or nearly so: its Kane energy 2|p|²/m is under 0.01 eV. No transition at that point up to 3.0 eV higher has a mean Kane energy of 1 eV.", "Some polarisation reaches 1 per μm at 1.24 eV, and at 1.34 eV all of them do, a spread of 0.11 eV. By axis, it is first reached at 1.25 eV across c and 1.34 eV along c. In between, the strongest absorption falls back to 1.4 per μm, at 1.33 eV.", "Up to 8 eV, the mean ε₂, smoothed by 0.1 eV, has peaks of 4.2 at 1.5 eV, 2.0 at 3.3 eV, 5.5 at 4.4 eV and 3.6 at 5.9 eV.", "Light of 589 nm lies above the direct gap, so the index there is the real part of a complex one, which we haven't tested and which can change fast with the wavelength. The mean index doesn't rise from 656 nm to 486, where it is 2.25 and 2.21, so it has no Abbe number.", "Sunlight (AM1.5G) offers 44.2 mA/cm² above the band gap of 1.10 eV, of which a film 500 nm thick on a mirror, with no reflection at its front, absorbs 38.2. With only the radiative loss of a perfect absorber with that gap, a film's efficiency would be 28.4%. That is as uncertain as the absorption near the edge.", "The shift exceeds the gap that it corrects, so the strength of the absorption near the edge is uncertain. Where that absorption is strong, the index is uncertain too, even at long wavelengths. In a magnet one shift for all transitions is crude, and those within an ion's own shell, which colour many such crystals, are missing. Local fields would lower the index and the absorption most for light polarised perpendicular to its chains. With Pu, spin–orbit coupling could lower the edge by anything from almost nothing to about 1.2 eV, and no value from this spectrum is corrected for that. If p, d or f levels of Pu and I form a band edge, spin–orbit coupling mixes them, which can brighten a weak or forbidden transition, though not one that parity forbids, and can shrink the spread between polarisations. r²SCAN+U+rVV10 misplaces the f levels of Pu, so the transitions from or to them are unreliable.", "The order of its spins splits polarisations that the given structure makes alike, so the spread of the onsets is unsure, and the birefringence may owe something to that order.", "The remaining notes are on the crystal's structure and ground state.", "The crystal's relaxation moved far from the starting structure.", "The crystal's relaxation began in space group C2/m with 8 atoms in the primitive cell, and ended within 0.03 Å of the higher symmetry of space group P-31m.", "The ground state's moments on plutonium are the spins alone, without the orbital moments that spin–orbit coupling brings. The real moments on plutonium, and their order, may be quite different, or they may vanish.", "The magnetic order is undecided, since the lowest states are too close to rank with confidence.", "The ground state's band edges weren't searched for again with spin–orbit coupling, so its gap with that may be too wide."]}, "run_times": {"this_property": ["HSE06 single point with band energies, 2 runs (16 atoms, 12 k-points, bands at 11 k-points, spin-polarised): 32 to 40 min each on 32 vCPUs (Intel Xeon).", "PBEsol+U single point, 2 runs (16 atoms, 4 k-points, spin-polarised): 29 s to 2.8 min each on 4 vCPUs (Intel Xeon).", "PBEsol+U single point (16 atoms, 4 k-points, spin-polarised): 2.2 min on 16 vCPUs (Intel Xeon).", "PBEsol+U search for the lowest filling of the orbitals (16 atoms, 4 k-points, spin-polarised, light settings): 8.1 min on 4 vCPUs (Intel Xeon).", "r²SCAN+U+rVV10 single point with independent-particle optics, 2 runs (16 atoms, 80 k-points, spin-polarised): 1.8 min (1 k-point for the optics, 57 empty bands) and 2.2 h (142 empty bands, k·p interpolation between the k-points) on 16 vCPUs.", "Together these used 76 vCPU-hours."]}}